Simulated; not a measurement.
{"material": "amorphous Pb₄₂Ge₂₅Bi₂₁Nb₁₂ oxide", "family": "optical oxide films and glasses", "design": {"base": "Pb", "second": "Ge", "second_percent": 25, "third": "Bi", "third_percent": 21, "fourth": "Nb", "fourth_percent": 12}, "nominal_atomic_percent": {"Bi": 8.28, "Ge": 9.86, "Nb": 4.73, "O": 60.55, "Pb": 16.57}, "method": "The learned potential PET-MAD-S 1.6 cooled 6 melts of about 102 atoms (starting temperature 3600 to 4200 K) at 80 to 92 K/ps, with its pressure corrected to DFT's, to 45% of their starting temperature, and then to 300 K in a few ps. r²SCAN+rVV10 then relaxed each glass's atoms and volume at 0 K. Springs kept the hot anions from pairing. So fast a quench leaves more disorder than a real glass has, and the composition may really crystallise or unmix. VASP then calculated the cells in r²SCAN+rVV10 at one k-point, without spin. A learned potential proposes how the ions follow a strain or a field, and directions in which it slides are pinned. That can leave one cell's modulus a fifth too high. The moduli are Voigt's averages, an upper bound. Neighbours are counted within 1.32 times the cation's usual distance to its three nearest anions, and their means are over the cations. The mean bond length averages each kind of bond's median. The formation energy is from the elements' crystals and molecules, with no correction. The electrons' responses are plain r²SCAN's. The spectrum is of independent electrons on a finer mesh, with the empty bands raised by HSE06's shift. Tauc's line is fitted where α is 30,000 to 200,000 per cm, and no gap is given where it ends well below the cells' lowest transitions. The index is at 633 nm, from ε∞ in a finite field, with that spectrum's dispersion.", "check_against_measurements": {"summary": "Against measurements on dense films and bulk glasses of oxides and oxynitrides, this method's mean error, and its root-mean-square error in a change, were: density 1% low and 5% (45 cases); Young's modulus 18% low and 21% (29 cases); index 1% high and 3% (34 cases); dielectric constant κ 3% low and 37% (76 cases); Tauc gap 13% low and 23% (31 cases, and 1 with no value). Over amorphous materials of all sorts, they were 1% high and 2% for 50 bond lengths, and 1% high and 13% for 53 coordination numbers. No formation energy or thermal conductivity was compared.", "properties": {"density": {"bar": "met", "least_change_taken_as_resolved": "12%"}, "Young's modulus": {"bar": "missed, with an error in a change of 21% (23% among films), against a bar of 11% and 64% for predicting no change", "least_change_taken_as_resolved": "26%"}, "refractive index": {"bar": "missed, with an error in a change of 4.1% among films, against a bar of 3.5% and 19% for predicting no change", "least_change_taken_as_resolved": "7%"}, "dielectric constant κ": {"bar": "missed, with an error in a change of 37% (45% among films), against a bar of 15% and 90% for predicting no change", "least_change_taken_as_resolved": "57%"}, "Tauc gap": {"bar": "missed, with an error in a change of 23%, against a bar of 9% and 39% for predicting no change", "least_change_taken_as_resolved": "26%"}, "mean bond length": {"bar": "missed, with an error in a change of 2.7% among films, against a bar of 2% and 22% for predicting no change", "least_change_taken_as_resolved": "4%"}, "mean coordination number": {"bar": "missed, with an error in a change of 13% (15% among films), against a bar of 10% and 69% for predicting no change", "least_change_taken_as_resolved": "17%"}}}, "density_g_per_cm3": {"mean": 7.08, "standard_error": 0.071, "cells": 6}, "youngs_modulus_gpa": {"mean": 39.031, "standard_error": 2.508, "cells": 6}, "mean_coordination": {"mean": 4.842, "standard_error": 0.081, "cells": 6}, "mean_bond_length_angstrom": {"mean": 2.205, "standard_error": 0.01, "cells": 6}, "formation_energy_ev_per_atom": {"mean": -1.707, "standard_error": 0.008, "cells": 6}, "neighbours": {"Bi": {"O": {"number": 5.059, "median_distance_angstrom": 2.287}}, "Ge": {"O": {"number": 4.133, "median_distance_angstrom": 1.768}}, "Nb": {"O": {"number": 5.241, "median_distance_angstrom": 1.927}}, "O": {"Bi": {"number": 0.697, "median_distance_angstrom": 2.287}, "Ge": {"number": 0.67, "median_distance_angstrom": 1.768}, "Nb": {"number": 0.411, "median_distance_angstrom": 1.927}, "Pb": {"number": 1.376, "median_distance_angstrom": 2.458}}, "Pb": {"O": {"number": 5.04, "median_distance_angstrom": 2.458}}}, "notes_on_the_results": {"remarks": ["Cell 1 gave no response to a field. The electrons didn't reach self-consistency.", "Cell 2 gave no response to a field. The electrons didn't reach self-consistency.", "Cell 4 gave no response to a field. Its Born charges missed their sum rule by over 0.1 e an atom, as a stalled run's can, and it is left out.", "HSE06's highest filled and lowest empty levels at Γ, which may be a defect's, lie 3.60, 3.87, 3.32, 3.52 eV apart in the cells. It puts the six levels on each side of the gap 0.73 eV further apart, on average, than r²SCAN does."]}, "run_times": ["melt and quench on the learned potential PET-MAD-S 1.6 (with VASP's single points, to correct its pressure), 6 runs (96 to 104 atoms): 4,511 to 7,278 s each on 4 vCPUs (Intel Xeon).", "r²SCAN+rVV10 relaxation in VASP, 6 runs (96 to 104 atoms): 1,008 to 5,805 s each on 16 vCPUs (AMD EPYC, Intel Xeon).", "r²SCAN response to a field in VASP, with no result, 2 runs: 10,348 to 12,627 s each on 16 vCPUs (AMD EPYC).", "r²SCAN+rVV10 elastic constants in VASP, 6 runs (96 to 104 atoms): 1,622 to 3,534 s each on 16 vCPUs (AMD EPYC, Intel Xeon).", "HSE06 levels in VASP, 4 runs (96 to 104 atoms): 281 to 514 s each on 16 vCPUs (AMD EPYC, Intel Xeon).", "r²SCAN optical spectrum in VASP, 4 runs (96 to 104 atoms): 987 to 1,799 s each on 16 vCPUs (AMD EPYC).", "r²SCAN response to a field in VASP, 2 runs (99 to 104 atoms): 7,130 to 10,035 s each on 16 vCPUs (AMD EPYC).", "a step, with no result, 2 runs: 4,957 to 18,233 s each on 16 vCPUs (AMD EPYC, Intel Xeon).", "r²SCAN+rVV10 force constants in VASP (104 atoms): 1,416 s on 16 vCPUs (Intel Xeon)."]}